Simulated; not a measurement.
{"formula": "Mn4Pd5In", "space_group": "Pmmm", "property": "magnetic ground state among collinear orders", "method": {"name": "r²SCAN", "program": "dft", "known_error": "On metals of V to Ni other than oxides and halides in our tests, it told rightly whether a magnet has a net moment or is an antiferromagnet in 82 of 96, made strong magnets' net moments 14% too large on average, and gave moments to 13 of 22 that have no magnetic order. Its competing phases and elements may have used any of our builds. Put on one zero, their energies agreed within 0.13 meV per atom in nine of ten, but about one magnetic run in fifty ended in another state."}, "notes": ["The moments are spins alone, and a site's is that within a sphere whose radius is about 0.4 of its atom's shortest bond.", "A label such as Mn1 counts that element's sites, in the structure's order.", "Plain r²SCAN's moments in the antiferromagnetic metals that we tested were about right where the measured ones are large, but 1 to 2 μB too high where those are about 2 μB or less. Plain r²SCAN also gives moments, small or large, to many metals that have no magnetic order.", "r²SCAN's large moments on Mn made several metals' volumes over 5% too large in our tests."], "caution": "Some of these results are doubtful; see the notes after them.", "structure": {"cell": {"a": 2.904, "b": 3.605, "c": 14.612}, "sites": [["Mn", "2q", 0, 0, 0.0975], ["Mn", "2q", 0, 0, 0.2914], ["Pd", "1f", 0.5, 0.5, 0], ["Pd", "2t", 0.5, 0.5, 0.1943], ["Pd", "2t", 0.5, 0.5, 0.3899], ["In", "1c", 0, 0, 0.5]], "relaxed_in": "r²SCAN", "starting_structure": "a calculated one from the Alexandria database"}, "values": {"magnetic_order": "antiferromagnetic", "kind_of_order_is_decided_in_this_method": true, "net_moment_μB_per_formula_unit": 0.0, "site_moments_μB": {"Mn1": [4.15, -4.15], "Mn2": [4.14, -4.14]}, "list_of_orders": [{"order": "the ground state's order (spins opposed in all of the Mn1–Mn2 pairs at 2.83 Å, all of the Mn1–Mn1 pairs at 2.85 Å, half at 3.27 Å and all of the Mn2–Mn2 pairs at 6.10 Å)", "energy_meV_per_magnetic_atom": -68}, {"order": "spins opposed in all of the Mn1–Mn2 pairs at 2.83 Å, all of the Mn1–Mn1 pairs at 2.85 Å, half at 3.27 Å and none of the Mn2–Mn2 pairs at 6.10 Å", "energy_meV_per_magnetic_atom": -62}, {"order": "spins opposed in all of the Mn1–Mn2 pairs at 2.83 Å, all of the Mn1–Mn1 pairs at 2.85 Å, none at 3.27 Å and all of the Mn2–Mn2 pairs at 6.10 Å", "energy_meV_per_magnetic_atom": -54}, {"order": "parallel spins", "energy_meV_per_magnetic_atom": 0}]}, "ground_state": {"method": "r²SCAN", "program": "dft", "energy_above_hull_meV_per_atom": 16}, "notes_on_the_results": {"notes": ["By their coarse meshes of k-points, the list's energies can be several meV off.", "The crystal's relaxation began in space group P4/mmm with 10 atoms in the primitive cell, and didn't keep that symmetry.", "Spins are opposed in all of the Mn1–Mn2 pairs at 2.83 Å and in all of the Mn1–Mn1 pairs at 2.85 Å.", "This is the lowest state found from 41 collinear starts. The list's distances and energies, per Mn, are from rougher runs with fewer k-points, on one structure from earlier in the search, far from the final one. With the two compared states relaxed and with the full k-points, this state lies 133 meV per Mn below parallel spins. The list leaves out further states, from −31 up."]}}